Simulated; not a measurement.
{"property": "adsorption energy", "adsorbate": "BF3", "adsorbate_name": "boron trifluoride", "adsorbate_formula": "BF3", "surface": "bare θ-TaN(0001), ending in Ta", "series": ["Adsorption of the compounds MF3 on bare θ-TaN(0001), ending in Ta, changing the central atom M"], "definition": "The energy of the slab with one adsorbate, less those of the relaxed clean slab and the free adsorbate, so that a negative one means binding. It has no zero-point, thermal or spin–orbit term.", "method": "Plane-wave PAW DFT, with a dipole correction and Gaussian smearing of 0.2 eV, extrapolated to none. r²SCAN+rVV10 relaxed the slabs at a cutoff of 570 eV with a shifted 2×2 mesh, and their energies are single points with a shifted 3×3 mesh. rev-vdW-DF2 and vdW-DF2 each relaxed the lowest structure and its references again, with no search of its own (so a looser form may be lower in it) and with the slab scaled to its own lattice, at 510 eV (570 for vdW-DF2). The free adsorbate is in a box, at Γ with 0.01 eV of smearing. The DFT code's cutoffs are the middle of a smooth edge, and its single points have its search for lower electronic states. The slab's runs have no spin.", "slab": "The slab was cut from the bulk crystal, with 7 atomic layers, and Ta outermost on both sides. The lowest 3 are held at the bulk's places. Its cell has 48 Ta and 36 N, and one adsorbate on one side, which is 1.12 per nm².", "search": "The learned potential PET-MAD with D3 and another learned potential proposed poses from 208 starts and 48 further moves. DFT took a few steps in 8 trials, and went on to relax 2. The search was for the whole molecule, and didn't look for its reactions, whose products may lie much lower. Starts were put in contact, so a barrier may lie between the gas and a structure here.", "known_errors": "Against 5 measured energies of small molecules on RuO₂, IrO₂ and TiN, r²SCAN+rVV10 failed our check. It missed them by 0.47 eV on average (41% of their mean), mostly binding too strongly. The other methods' errors in the energies were 31% in rev-vdW-DF2, 17% in vdW-DF2 and 36% in RPBE. None of those adsorbates had B or F. Against the RPA on its own structures, on Cu, Ru, Mo and TiN, r²SCAN+rVV10 bound molecules more strongly by 0.42 eV on average (44%, in 38 cases), and atoms and radicals by 0.45 eV (12%, in 17). rev-vdW-DF2 did so by 21% and 13%. In 70 random cases, two searches that were at least as thorough as this one differed by over 0.05 eV in five (by up to 1.2 eV, or about 50%), and in a sixth only one of them found a minimum with the molecule whole. So a lower structure is missed in a few per cent or more. In 25 cases, 1.3 to 2 times the area moved the energy by 0.02 eV on average (1%), and 0.19 at most. On ten metallic faces two more held layers moved CO's and O's energies by 0.06 eV on average (2%), and by 0.13 at most.", "notes": ["θ-TaN has the structure of WC, and isn't the usual hexagonal phase, ε. Barrier films are mostly cubic or amorphous.", "The energies here count from a higher, metastable form."], "adsorption_energy_eV": {"r²SCAN+rVV10": -1.58, "rev-vdW-DF2": -1.24, "vdW-DF2": -0.86}, "agreement": "The 3 functionals agree on the sign. They span 0.72 eV, or 46% of r²SCAN+rVV10's value.", "log10_of_the_desorption_rate_per_s": {"about": "Only an estimate, which takes the binding energy for the barrier. Its prefactor of 1e16 per second is assumed, and could be off by two or three powers of ten. Each 0.1 eV of error in the energy is about another, and r²SCAN+rVV10 mostly binds too strongly, so the true rate is probably higher, and may lie outside the range. A reaction may come first.", "150 °C": {"r²SCAN+rVV10": -3, "range_over_the_functionals": [-3, 6]}, "300 °C": {"r²SCAN+rVV10": 2, "range_over_the_functionals": [2, 8]}}, "in_r²SCAN+rVV10": {"geometry": {"about": "A bond here is a distance within 0.4 Å of the sum of two covalent radii, or 0.3 Å with H.", "binding": "Its B is bonded to 3 Ta of the surface; 3 of its F are each bonded to 1 Ta of the surface.", "bonds_to_the_surface": {"adsorbate B (which had bonds to 3 F) to surface Ta (which had 3 N among its neighbours)": {"ang": [2.49, 2.49, 2.49], "bond_index_ICOBI": [0.29, 0.29, 0.29]}, "adsorbate F (which had bonds to 1 B) to surface Ta (which had 3 N among its neighbours)": {"ang": [2.26, 2.28, 2.28], "bond_index_ICOBI": [0.23, 0.23, 0.23]}}, "height_of_its_lowest_B_over_the_outermost_Ta_ang": 1.83, "its_most_changed_bonds_free_and_adsorbed_ang": {"B–F": [[1.311, 1.421], [1.311, 1.417], [1.311, 1.415]]}, "angles_free_and_adsorbed_deg": {"at its bonded B": [[120.0, 120.0, 120.0], [110.1, 110.1, 110.6]]}, "largest_move_in_the_slab_but_for_H_ang": {"Ta": 0.06}, "shortest_distance_to_its_periodic_images_ang": 8.22}, "parts_of_the_energy_eV": {"straining_the_slab": 0.12, "straining_the_adsorbate": 1.97, "joining_the_two_in_those_shapes": -3.67}, "rVV10's_term_within_the_whole_eV": -0.29, "bader_charges_e": {"net_on_the_adsorbate's_atoms": -1.08, "at_its_closest_bonds_before_and_after": {"adsorbate B (which had bonds to 3 F)": [2.51, 1.47], "adsorbate F (which had bonds to 1 B)": [-0.84, -0.85], "surface Ta (which had 3 N among its neighbours)": [0.79, 1.1]}}, "dipole_of_the_free_adsorbate_debye": 0.0, "work_function_clean_and_covered_eV": [5.23, 5.09], "d_band_centre_of_the_clean_site_from_the_fermi_level_eV": {"Ta": 1.42}, "vibrations": {"about": "Harmonic and unscaled. The slab is fixed. Modes against the surface are rough, and those under 100 cm⁻¹ aren't listed.", "free_per_cm": [1465, 1461, 886, 684, 477, 476], "adsorbed_per_cm": [985, 970, 845, 591, 382, 382, 254, 229, 225, 147, 138, 134], "change_of_zero_point_energy_on_adsorption_eV": -0.01}, "other_relaxed_structures": [{"binding": "Its B is bonded to 3 Ta of the surface; 3 of its F are each bonded to 1 Ta of the surface.", "closest_bonds": ["adsorbate B (which had bonds to 3 F) to surface Ta (which had 3 N among its neighbours), 2.49 Å", "adsorbate B (which had bonds to 3 F) to surface Ta (which had 3 N among its neighbours), 2.49 Å"], "energy_from_the_same_zero_eV": -1.43}], "structure": {"about": "In Å, from the slab's nearest atom, with z along the outward normal.", "cell_ang": [[10.15, 0.0, 0.0], [-5.075, 8.79, 0.0], [0.0, 0.0, 26.0]], "adsorbate": ["B 0.86 1.50 1.79", "F 0.19 2.65 2.25", "F 2.21 1.49 2.25", "F 0.19 0.33 2.23"], "nearest_atoms_of_the_slab": ["Ta 0.00 0.00 0.00", "Ta 2.60 1.50 0.00", "Ta 0.00 3.00 0.00", "N 0.86 1.50 -1.47", "Ta 2.57 -1.47 -0.06", "Ta -2.56 1.50 -0.06", "Ta 2.57 4.46 -0.06", "Ta 0.02 -2.91 -0.05", "Ta -2.53 -1.44 -0.05", "Ta 5.11 0.02 -0.05"]}}, "as_the_other_functionals_relaxed_it": {"rev-vdW-DF2": {"lattice_longer_by_percent": 0.3, "bond_from_its_B_to_Ta_ang": 2.51}, "vdW-DF2": {"lattice_longer_by_percent": 2.7, "bond_from_its_B_to_Ta_ang": 2.58}}, "orbital_levels_from_the_vacuum_eV": {"about": "An empty level within 1.2 eV of the vacuum is left out.", "r²SCAN+rVV10": {"free_adsorbate": {"highest_filled": -10.54}}}, "runs_below": "They are those on the slab with its adsorbate, and any that ran out of memory. The references' had like inputs, and are left out with their warnings. The first steps were stopped after six on purpose, which the DFT code can call a failure.", "run_times": ["relaxations with a learned potential, and not DFT (88 atoms): 14 s on one shared H100.", "search for poses with the learned potential PET-MAD-S 1.6.0 and D3 (88 atoms): 1,428 s on 16 vCPUs (AMD EPYC).", "r²SCAN+rVV10 first steps from several poses in the DFT code, 2 runs (88 atoms): 1,239 to 1,612 s each on 8 vCPUs (AMD EPYC).", "r²SCAN+rVV10 forces at displaced structures, for vibrations, in the DFT code (88 atoms): 2,451 s on 8 vCPUs (AMD EPYC).", "run in the DFT code that needed more memory, 2 runs: 405 to 759 s each on 8 vCPUs (AMD EPYC).", "r²SCAN+rVV10 single point (88 atoms): 422 s on 16 vCPUs (AMD EPYC).", "r²SCAN+rVV10 single point (88 atoms): 974 s on 8 vCPUs (Intel Xeon).", "rev-vdW-DF2 relaxation (88 atoms): 380 s on 8 vCPUs (Intel Xeon).", "rev-vdW-DF2 single point (88 atoms): 194 s on 8 vCPUs (Intel Xeon).", "vdW-DF2 relaxation (88 atoms): 112 s on 8 vCPUs (AMD EPYC).", "vdW-DF2 single point (88 atoms): 319 s on 8 vCPUs (Intel Xeon)."]}